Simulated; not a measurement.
{"formula": "CaZnSi2O6", "space_group": "C2/c", "property": "point defect", "of": {"defect": "Ho on Ca's site"}, "method": {"name": "HSE06 supercell at one k-point, with the atoms held where r²SCAN left them after a search in PBEsol, and corrected for its size, with the 4f electrons of Ho held in the core, as many as Ho³⁺ has", "program": "VASP 6.6.1, with our DFT code for the band gap and the permittivities, and pydefect 0.10.1 for the correction", "known_error": "This sort of defect wasn't checked systematically, but donors' levels deeper than 0.1 eV were 0.3 eV from measured ones on average, and anion vacancies' 0.5 eV; any level at which the 4f shell of Ho gains or loses an electron is missing, and so is any charge that needs one."}, "notes": ["Charges from +1 to −1 were calculated, in a supercell of 80 atoms whose images lie 9.8 Å apart. There, at one mean-value k-point, away from Γ, VASP relaxed eleven defect structures with PBEsol, and then, with r²SCAN, the best at each charge that the defect held. A relaxation stops, often at its first step in the second functional, once it is predicted to gain under 4 meV more in the first or 8 meV in the second, and that gain is counted. One that runs out of steps may have up to 50 meV left. The size correction (after Kumagai and Oba) uses a static permittivity of 8.1 to 10.8 by axis.", "This Ho has its usual valence at a charge of +1, so at −1 the last electrons may be trapped on the host's atoms beside it. Only the nearest neighbours are listed, so longer bonds may be left out.", "The remaining notes are on the crystal's structure and ground state.", "The gap in r²SCAN is typically 20 to 30% too narrow, by our tests."], "caution": "Some of these results are doubtful; see the notes after them.", "values": {"host_band_gap_eV": 6.17, "stable_charges": [1, -1], "transition_levels": [{"charges": "+1/-1", "above_valence_band_eV": 5.67, "below_conduction_band_eV": 0.51}]}, "structure": {"cell": {"a": 9.815, "b": 8.95, "c": 5.256, "beta": 105.93}, "sites": [["Ca", "4e", 0, 0.2009, 0.25], ["Zn", "4e", 0, 0.5943, 0.25], ["Si", "8f", 0.2136, 0.0927, 0.7699], ["O", "8f", 0.1164, 0.4111, 0.1439], ["O", "8f", 0.1396, 0.2492, 0.6775], ["O", "8f", 0.1499, 0.0186, 0.005]], "relaxed_in": "r²SCAN", "starting_structure": "a measured one from the Crystallography Open Database"}, "ground_state": {"method": "r²SCAN", "program": "our DFT code", "energy_above_hull_meV_per_atom": 10, "magnetic_order": "none"}, "notes_on_the_results": {"notes": ["VASP then ran HSE06 on three of the defect's structures and on the perfect cell, with the atoms held. Those are the states that were stable in r²SCAN or might become so, and the hybrid hasn't tested any other charge. The valence-band top is the perfect cell's highest level, moved by r²SCAN's step from its k-point to the true top, and the gap of 6.2 eV is HSE06's by our DFT code.", "As the Fermi level rises through the gap, the defect's charge goes from +1 to −1. (+1/−1) lies 5.67 eV above the valence-band top and 0.51 eV below the conduction-band bottom. It takes more than one electron at once (negative U), and there the charge 0 lies 0.44 eV higher by a hydrogen-like estimate.", "Counting from the valence-band top, the study from r²SCAN's energies, in the same gap, has (+1/−1) at 5.62 eV.", "At a charge of +1, it has 8 O at 2.25 to 2.68 Å, where Ca had 8 O at 2.33 to 2.74 Å. At a charge of −1, it has 8 O at 2.23 to 2.68 Å, where Ca had 8 O at 2.33 to 2.74 Å, and 2 Si atoms have moved 0.7 Å off their sites.", "The 4f electrons of Ho are held in the core, so any band edge, level or trapping that they would bring is left out. At a charge of −1 the extra electrons spread widely from each of the search's usual starting structures that settled in PBEsol, whose conduction band lies too low. So four distorted starting structures were relaxed again at a k-point where that band lies 0.89 eV higher. The lowest structure that kept those electrons localised was relaxed in r²SCAN at the usual k-point, and kept them there too.", "HSE06 often makes so wide a gap too narrow, by a few tenths of an eV or, in the widest, by over 2 eV, so levels may lie further from one edge or both than is given, and one just inside the true gap may be missed."]}, "run_times": {"this_property": ["Our DFT code, r²SCAN single point (20 atoms, 45 k-points): 12 s on 4 vCPUs (AMD EPYC).", "Our DFT code, HSE06 single point with band energies (20 atoms, 30 k-points, bands at 2 k-points): 49 s on 16 vCPUs (AMD EPYC).", "Our DFT code, r²SCAN single point with band energies (20 atoms, 90 k-points, bands at 4 k-points): 29 s on 4 vCPUs (AMD EPYC).", "Our DFT code, r²SCAN DFPT Γ-point phonons, permittivity and Born charges with their ground state (20 atoms, 45 k-points, further k-points of its own for the field's response): 28 s on 16 vCPUs (AMD EPYC).", "pydefect, finite-size charge corrections, 20 runs: 2 to 4 s each on 4 vCPUs (AMD EPYC), summing to 59 s.", "Its runs, timed or not, include those on the perfect crystal, and the semilocal search for the defect's structures."]}}